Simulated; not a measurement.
{"formula": "MgCu9Sb2", "space_group": "R-3m", "property": "Bader charges", "method": {"name": "r²SCAN, with Bader's analysis of the density", "program": "our DFT code", "known_error": "In our tests on over 100 crystals, our DFT code's and VASP's mean charges of an element differed by 0.01 e in the median, and by about 0.3 e at most, in perchlorates, where our DFT code's match a calculation with all the electrons."}, "notes": ["Sites are numbered by element in the order of the structure's list, and are given only where an element's atoms differ by 0.05 e or more.", "A Bader charge is not an oxidation state: in a salt it's usually smaller, and in an alloy it also counts how the atoms share the space.", "Our own script averages the atoms' charges, and gives any maximum of the density on a bond between two like atoms of a non-metal or metalloid to those atoms.", "Electrons between the atoms, as in an electride, count as an atom's unless the density has a maximum there.", "The values leave out spin–orbit coupling."], "values": {"mean_charges_e": {"Mg": 1.62, "Cu": -0.18, "Sb": -0.02}, "charges_of_unlike_sites_e": {"Cu1": 0.04, "Cu2": -0.37, "Cu3": -0.14}, "mean_basin_volumes_Å3": {"Mg": 6.4, "Cu": 13.7, "Sb": 23.0}}, "structure": {"cell": {"a": 4.951, "c": 24.805}, "sites": [["Mg", "3a", 0, 0, 0], ["Cu", "3b", 0, 0, 0.5], ["Cu", "6c", 0, 0, 0.3325], ["Cu", "18h", 0.1669, 0.8331, 0.2523], ["Sb", "6c", 0, 0, 0.1279]], "relaxed_in": "r²SCAN", "starting_structure": "a calculated one from the Alexandria database"}, "ground_state": {"method": "r²SCAN", "program": "our DFT code", "energy_above_hull_meV_per_atom": 142, "magnetic_order": "none"}, "run_times": {"this_property": ["Our DFT code, r²SCAN single point with Bader charges (12 atoms, 500 k-points): 74 s on 4 vCPUs (Intel Xeon)."]}}